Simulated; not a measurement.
{"formula": "Au3GeBi2", "space_group": "Imm2", "property": "orbital make-up of the electronic states", "method": {"name": "r²SCAN, with Löwdin's projections of the states", "program": "our DFT code", "known_error": "In our tests on 61 crystals, our DFT code and VASP agreed within 0.05 eV on a centre and 1 point on a share nine times in ten, but another choice of orbitals often changes a share by 10 to 60% of itself, and typically moves a centre by 0.1 eV, or by 0.3 for an early metal's d and 0.7 for a metal's p."}, "notes": ["Our DFT code projects the states on free atoms' orbitals, made orthogonal by Löwdin's method, and our own script averages over energy, so counts and shares are approximate.", "A shell's centre is the mean energy of the middle 80% of its filled states, over all its element's atoms, and its marks are the means around their 10% and 90% points. Its count includes its share of the bonds, so a formally empty shell has one too.", "Energies are from the Fermi level, and states are counted down to −12 eV, or −17 for Ge 4s, Ge 4p, Bi 6s and Bi 6p. A shell may have gaps between its marks, so its centre is a mean and needn't be a level. Weight in a distant band can pull a mark far out, and the centre too.", "Densities of states are of both spins, and are converged to about 5%, except beside narrow peaks and in dips. Those at the Fermi level are averaged over about 0.1 eV, so beside a steep edge they take in its tail.", "The rest of the states lies in shells that aren't named, such as most elements' outer s, or in no orbital, as between the atoms. Most metals' empty p shells aren't projected on, so their neighbours' counts and shares take in part of that weight.", "These states are calculated without spin–orbit coupling, which would split Au 5d and Bi 6p."], "structure": {"cell": {"a": 4.028, "b": 15.812, "c": 4.271}, "sites": [["Au", "2a", 0, 0, 0], ["Au", "4d", 0, 0.3708, 0.258], ["Ge", "2b", 0, 0.5, 0.8846], ["Bi", "4d", 0, 0.1791, 0.2739]], "relaxed_in": "r²SCAN", "starting_structure": "a calculated one from the Alexandria database"}, "values": {"filled_shells": {"Au 5d": {"electrons_per_atom": 9.6, "centre_eV": -4.86, "lower_mark_eV": -6.0, "upper_mark_eV": -3.4}, "Ge 4s": {"electrons_per_atom": 1.8, "centre_eV": -8.27, "lower_mark_eV": -10.4, "upper_mark_eV": -1.7}, "Ge 4p": {"electrons_per_atom": 2.7, "centre_eV": -3.85, "lower_mark_eV": -7.1, "upper_mark_eV": -0.6}, "Bi 6s": {"electrons_per_atom": 2.0, "centre_eV": -11.03, "lower_mark_eV": -12.6, "upper_mark_eV": -4.3}, "Bi 6p": {"electrons_per_atom": 3.1, "centre_eV": -3.45, "lower_mark_eV": -6.8, "upper_mark_eV": -0.6}}, "states_at_the_fermi_level_per_eV_per_atom": 0.38, "mean_states_per_eV_per_atom_in_ranges_from_the_fermi_level": {"−1.5 to 0 eV": 0.41, "−0.3 to 0 eV": 0.35, "0 to 0.3 eV": 0.45, "0 to 1.5 eV": 0.44}, "shares_at_the_fermi_level_percent": {"Bi 6p": 45, "Ge 4p": 20, "Au 5d": 13, "Ge 4s": 4, "Bi 6s": 2, "the rest": 17}, "states_at_the_fermi_level_per_eV_per_atom_of_its_element": {"Au 5d": 0.096, "Ge 4s": 0.081, "Ge 4p": 0.45, "Bi 6s": 0.018, "Bi 6p": 0.51}}, "ground_state": {"method": "r²SCAN", "program": "our DFT code", "energy_above_hull_meV_per_atom": 87, "magnetic_order": "none"}, "notes_on_the_results": {"notes": ["Within 1.5 eV of the Fermi level the density of states, per eV and atom and averaged over about 0.1 eV, is highest (0.46) at +0.20 eV. Within 1.5 eV of the Fermi level it is lowest (0.34) at −0.20 eV."]}, "run_times": {"this_property": ["Our DFT code, r²SCAN single point with density of states (6 atoms, 9×9×9 k-mesh, 17×17×17 k-mesh for the density of states): 54 s on 16 vCPUs (AMD EPYC)."]}}